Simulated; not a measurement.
{"formula": "Nb3In", "space_group": "Cmcm", "property": "electric field gradients and quadrupole couplings", "method": {"name": "r²SCAN", "program": "dft", "known_error": "In our tests on 74 crystals, 83 quadrupole couplings of various elements lay typically 10% from the measured ones, and within 25% four times in five, though small ones can be far off."}, "notes": ["The gradients are for atoms at rest. Vzz is the tensor's principal value of largest size. A coupling is the size of eQVzz/h, for the isotope's tabulated quadrupole moment Q (Stone, IAEA, INDC(NDS)-0833, 2021). A site's number counts its element's sites in the structure's order.", "Spin–orbit coupling is left out, which can move the gradients at and beside In. In our tests it moved some heavy elements' by next to nothing, and Bi's in Bi₂Se₃ by over half."], "caution": "Some of these results are doubtful; see the notes after them.", "values": {"sites": {"Nb1": {"Vzz_1e21_V_per_m2": -2.77, "asymmetry": 0.42, "isotope": "93Nb", "quadrupole_coupling_size_MHz": 21.5, "highest_NQR_line_MHz": 3.52}, "Nb2": {"Vzz_1e21_V_per_m2": 4.35, "asymmetry": 0.64, "isotope": "93Nb", "quadrupole_coupling_size_MHz": 33.6, "highest_NQR_line_MHz": 5.41}, "In": {"Vzz_1e21_V_per_m2": -2.1, "asymmetry": 0.35, "Vzz_axis": "along a (towards a neighbouring Nb)", "isotope": "115In", "quadrupole_coupling_size_MHz": 39.2, "highest_NQR_line_MHz": 6.47}}}, "structure": {"cell": {"a": 6.373, "b": 9.783, "c": 4.808}, "sites": [["Nb", "4c", 0, 0.1319, 0.25], ["Nb", "8g", 0.2459, 0.8937, 0.25], ["In", "4c", 0, 0.6488, 0.25]], "relaxed_in": "r²SCAN", "starting_structure": "a calculated one from the Alexandria database"}, "ground_state": {"method": "r²SCAN", "program": "dft", "energy_above_hull_meV_per_atom": 11, "magnetic_order": "none"}, "notes_on_the_results": {"notes": ["By Löwdin's projections, In's p orbital along the axis of Vzz holds 0.88 electrons, and the two across it 0.84 each on average. These counts move charge from anions to cations, so they compare only between sites with like neighbours, and to about 0.03 electron. In our tests an imbalance of under 0.2 electron followed the gradient poorly.", "At Nb1 and Nb2, a coarser mesh of k-points may change the gradient by up to a quarter, or by 0.04 × 10²¹ V/m² where it is small.", "The remaining notes are on the crystal's structure and ground state.", "The crystal lies 11 meV per atom above another structure of this formula, one from Alexandria in space group P4/mmm."]}, "run_times": {"this_property": ["r²SCAN single point with electric field gradients, 2 runs (8 atoms): 11 s (2,592 k-points) and 14 s (1,408 k-points) on 16 vCPUs.", "r²SCAN single point (8 atoms, 576 k-points): 29 s on 4 vCPUs (Intel Xeon).", "Together these used 8.6 vCPU-minutes."]}}